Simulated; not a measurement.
{"formula": "AgInP2Se6", "space_group": "P-31c", "property": "electric field gradients and quadrupole couplings", "method": {"name": "r²SCAN+rVV10", "program": "dft", "known_error": "In our tests on 74 crystals, 83 quadrupole couplings of various elements lay typically 10% from the measured ones, and within 25% four times in five, though small ones can be far off."}, "notes": ["The gradients are for atoms at rest. Vzz is the tensor's principal value of largest size. A coupling is the size of eQVzz/h, for the isotope's tabulated quadrupole moment Q (Stone, IAEA, INDC(NDS)-0833, 2021).", "Spin–orbit coupling is left out, which can move the gradients at and beside In. In our tests it moved some heavy elements' by next to nothing, and Bi's in Bi₂Se₃ by over half.", "The remaining notes are on the crystal's structure and ground state.", "r²SCAN+rVV10 puts Cu's and Ag's filled d levels too high, so such a compound's gap is typically 0.6 to 1.1 eV too narrow, and can close."], "values": {"sites": {"Ag": {"Vzz_1e21_V_per_m2": -2.22, "asymmetry": 0.0}, "In": {"Vzz_1e21_V_per_m2": -2.27, "asymmetry": 0.0, "Vzz_axis": "along c", "isotope": "115In", "quadrupole_coupling_size_MHz": 42.3, "highest_NQR_line_MHz": 7.05}, "P": {"Vzz_1e21_V_per_m2": -0.22, "asymmetry": 0.0}, "Se": {"Vzz_1e21_V_per_m2": 42.5, "asymmetry": 0.42}}}, "structure": {"cell": {"a": 6.492, "c": 13.416}, "sites": [["Ag", "2c", "1/3", "2/3", 0.25], ["In", "2a", 0, 0, 0.25], ["P", "4f", "1/3", "2/3", 0.6656], ["Se", "12i", 0.0159, 0.3373, 0.6183]], "relaxed_in": "r²SCAN+rVV10", "starting_structure": "a measured one from the Crystallography Open Database"}, "ground_state": {"method": "r²SCAN+rVV10", "program": "dft", "energy_above_hull_meV_per_atom": 0, "magnetic_order": "none"}, "notes_on_the_results": {"notes": ["By Löwdin's projections, In's p orbital along the axis of Vzz holds 0.56 electrons, and the two across it 0.55 each on average. These counts move charge from anions to cations, so they compare only between sites with like neighbours, and to about 0.03 electron. In our tests an imbalance of under 0.2 electron followed the gradient poorly."]}, "run_times": {"this_property": ["r²SCAN+rVV10 single point with electric field gradients (20 atoms, 108 k-points): 13 s on 16 vCPUs (AMD EPYC).", "r²SCAN+rVV10 single point (20 atoms, 108 k-points): 13 s on 16 vCPUs (AMD EPYC).", "Together these used 6.9 vCPU-minutes."]}}